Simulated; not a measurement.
{"formula": "Hf3Fe2Zn3", "space_group": "P-62m", "property": "electric field gradients and quadrupole couplings", "method": {"name": "r²SCAN", "program": "dft", "known_error": "In our tests on 74 crystals, none a known magnet or with a U, 83 quadrupole couplings lay typically 10% from the measured ones, but small ones can be far off, and in four salts with nearly degenerate d orbitals Fe's Mössbauer splittings were mostly 1.6 to 3 times too large."}, "notes": ["The gradients are for atoms at rest. Vzz is the tensor's principal value of largest size. A coupling is the size of eQVzz/h, for the isotope's tabulated quadrupole moment Q (Stone, IAEA, INDC(NDS)-0833, 2021).", "Spin–orbit coupling is left out, which can move the gradients at and beside Hf. In our tests it moved some heavy elements' by next to nothing, and Bi's in Bi₂Se₃ by over half.", "The gradients are those of the magnetic state, whose order, uneven filling of the orbitals or slight distortion can give a site a gradient or an asymmetry that the structure's symmetry forbids. Where it makes a site's atoms differ, the largest is given. An NQR line leaves out the hyperfine field of that order, which would split it.", "The remaining notes are on the crystal's structure and ground state.", "r²SCAN puts the magnetic metals Cr, Fe and Co too low in energy beside many of their compounds, so one that has been made can seem unstable, most of all where that element is among its competing phases.", "r²SCAN can give a metal moments that are too large, or that the real one lacks, and can choose the wrong order."], "caution": "Some of these results are doubtful; see the notes after them.", "structure": {"cell": {"a": 6.616, "c": 3.49}, "sites": [["Hf", "3f", 0.4094, 0, 0], ["Fe", "2d", "1/3", "2/3", 0.5], ["Zn", "3g", 0.7672, 0, 0.5]], "relaxed_in": "r²SCAN", "starting_structure": "a calculated one from the Alexandria database"}, "values": {"sites": {"Hf": {"Vzz_1e21_V_per_m2": 25.2, "asymmetry": 0.12, "isotope": "177Hf", "quadrupole_coupling_size_MHz": 2054, "highest_NQR_line_MHz": 439}, "Fe": {"Vzz_1e21_V_per_m2": 0.08, "asymmetry": 0.0}, "Zn": {"Vzz_1e21_V_per_m2": 4.66, "asymmetry": 0.86, "Vzz_axis": "along c", "isotope": "67Zn", "quadrupole_coupling_size_MHz": 13.7, "highest_NQR_line_MHz": 3.72}}}, "ground_state": {"method": "r²SCAN", "program": "dft", "energy_above_hull_meV_per_atom": 142, "magnetic_order": "ferromagnetic"}, "notes_on_the_results": {"notes": ["At Hf and Fe, a coarser mesh of k-points may change the gradient by up to a quarter, or by 0.04 × 10²¹ V/m² where it is small.", "Where the asymmetry is near 1, Vzz's sign and axis say little."]}, "run_times": {"this_property": ["r²SCAN single point with electric field gradients, 2 runs (8 atoms, spin-polarised): 80 s (1,800 k-points) and 2.7 min (3,381 k-points) on 16 vCPUs (AMD EPYC)."]}}